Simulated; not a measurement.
{"formula": "AgCd2GaSe4", "space_group": "I-42m", "property": "point defect", "of": {"defect": "Co on Ga's site"}, "method": {"name": "r²SCAN+rVV10 supercell at one k-point, searched from several starting structures in PBEsol, corrected for its size, and set against HSE06's band edges", "program": "VASP 6.6.1, with our DFT code for the band edges and the permittivity, and pydefect 0.10.1 for the correction", "known_error": "Twenty-nine levels of Ti to Cu, nearly all in tetrahedral semiconductors, were 0.2 eV from measured ones on average, but both in gaps of over 3.5 eV were 0.8 too high; formation energies were 0.5 eV off for Schottky and Frenkel pairs, nearly all in halides, and a like calculation of neutral oxygen vacancies was 0.8 eV off."}, "notes": ["Charges from +2 to −2 were calculated, in a supercell of 48 atoms whose images lie 11.2 Å apart. There, at one mean-value k-point, away from Γ, VASP relaxed 25 defect structures with PBEsol, and then, with r²SCAN+rVV10, the best at each charge that the defect held. A relaxation stops, often at its first step in the second functional, once it is predicted to gain under 4 meV more in the first or 8 meV in the second, and that gain is counted. One that runs out of steps may have up to 50 meV left. The size correction (after Kumagai and Oba) uses a static permittivity of 10.1 to 10.2 by axis.", "Where Co has a partly filled d or f shell, its levels are less sure, since r²SCAN misplaces such a shell.", "An electron that might trap itself beside it wasn't sought. Only the nearest neighbours are listed, so longer bonds may be left out.", "The remaining notes are on the crystal's structure and ground state.", "r²SCAN+rVV10 puts Cu's and Ag's filled d levels too high, so such a compound's gap is typically 0.6 to 1.1 eV too narrow, and can close."], "caution": "Some of these results are doubtful; see the notes after them.", "structure": {"cell": {"a": 6.053, "c": 11.533}, "sites": [["Ag", "2a", 0, 0, 0], ["Cd", "4d", 0, 0.5, 0.25], ["Ga", "2b", 0, 0, 0.5], ["Se", "8i", 0.2334, 0.2334, 0.383]], "relaxed_in": "r²SCAN+rVV10", "starting_structure": "a calculated one from the Alexandria database"}, "values": {"host_band_gap_eV": 1.44, "stable_charges": [0, -1], "transition_levels": [{"charges": "0/-1", "above_valence_band_eV": 0.59, "below_conduction_band_eV": 0.86}], "formation_energy_with_fermi_level_at_valence_band_top_eV": {"+2": 1.21, "0": 0.9, "-1": 1.49}, "formation_energy_with_fermi_level_in_mid_gap_eV": 0.77, "growth_for_these_energies": {"favours_the_defect": "most", "chemical_potentials_from_elements_at_0_K_eV": {"Co": -0.34, "Ga": -1.31}, "in_equilibrium_with": ["elemental Ag", "solid AgGaSe₂ from the Materials Project", "solid CoSe₂ from the Materials Project"]}, "unpaired_electrons": {"0": 4, "-1": 3}, "capture_of_a_carrier": {"charge_before": 0, "captures": "electron", "zero_phonon_line_eV": 0.86, "relaxation_energy_eV": 0.14, "mean_phonon_energy_meV": null, "huang_rhys_factor": null, "classical_barrier_to_nonradiative_capture_eV": null, "emission_peak_if_radiative_eV": 0.72, "emission_width_at_300_K_eV": 0.2}}, "ground_state": {"method": "r²SCAN+rVV10", "program": "our DFT code", "energy_above_hull_meV_per_atom": 2, "magnetic_order": "none"}, "notes_on_the_results": {"notes": ["Aligned by the mean electrostatic potential, HSE06's valence-band top lies 0.33 eV below r²SCAN+rVV10's, and its conduction-band bottom 0.26 eV above r²SCAN+rVV10's, whose gap is 0.85 eV with the supercell's settings. Unless it is said below, a deep level stays put while those edges move, so its depth changes by that edge's shift.", "No positive state was found to be stable in the gap (though the crossing (+1/0) lies only 0.19 eV inside the valence band).", "At a charge of 0, with four unpaired electrons and 73% of the atoms' spin on one Co, it has 4 Se at 2.35 Å, where Ga had 4 Se at 2.41 Å. At a charge of −1, with three unpaired electrons and 88% of the atoms' spin on one Co, it has 4 Se at 2.38 Å, where Ga had 4 Se at 2.41 Å.", "These energies put the crystal 2 meV per atom above its competing phases of other formulas, which is within the functional's error, so it is taken as level with them, which narrows the chemical potentials' range or fixes them.", "At a charge of 0 the defect can capture an electron from the conduction-band bottom, which frees 0.86 eV. The atoms then move, by 1.3 amu^½ Å in mass-weighted distance, and give 0.14 eV to phonons, so the emission peaks at 0.72 eV. Of that relaxation, 0.08 eV is the correction for the cell's size, mostly for the ions' polarisation beyond it. The motion and its forces are only those within the cell. They relax too little within the cell for the phonons' energy to be told from noise, but by a classical estimate the band is 0.20 eV wide at half its height at 300 K. As it came, that energy is 23 meV, for a Huang–Rhys factor of 6.0, which is only for information. The two states' parabolas cross 0.94 eV up, which is the classical barrier to capture without light. Any error in HSE06's gap passes into these energies. This isn't the light of a transition within Co's own d or f shells, which wasn't calculated. With so little relaxation the barrier can't be told from noise either. In our tests in GaN, this method's emission peaks were 0.15 to 0.9 eV too low.", "These numbers aren't settled, and are only for information. With the Fermi level at the valence-band top, the formation energy came out at 1.09 eV at a charge of +1.", "With the Fermi level at the valence-band top, the formation energy is 3.94 eV at a charge of −2. By these runs that charge is never stable, and in a larger cell the defect may not keep it."]}, "run_times": {"this_property": ["Our DFT code, r²SCAN single point, 2 runs (8 atoms): 9 s (75 k-points) and 14 s (200 k-points) on 4 vCPUs (AMD EPYC).", "Our DFT code, r²SCAN single point with band energies, 3 runs (8 atoms, 5×5×5 k-mesh): from 10 s (bands at 3 k-points) to 25 s (bands at 70 k-points) on 4 vCPUs (AMD EPYC), summing to 47 s.", "Our DFT code, HSE06 single point with band energies (8 atoms, 75 k-points, bands at 1 k-point): 47 s on 16 vCPUs (AMD EPYC).", "Our DFT code, r²SCAN DFPT Γ-point phonons, permittivity and Born charges with their ground state (8 atoms, 5×5×5 k-mesh, further k-points of its own for the field's response): 67 s on 16 vCPUs (AMD EPYC).", "pydefect, finite-size charge corrections, 30 runs: 2 to 4 s each on 4 vCPUs, summing to 78 s.", "Its runs, timed or not, include those on the perfect crystal, and any on an element, but not those behind its hull of competing phases."]}}